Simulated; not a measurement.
{"formula": "YVS3", "space_group": "Pnma", "property": "magnetic ground state among collinear orders", "method": {"name": "r²SCAN", "program": "dft", "known_error": "On insulators without a U in our tests, it told rightly whether a magnet has a net moment or is an antiferromagnet in 124 of 135, missed measured ordered moments by 0.4 μB on average, and gave an order to 9 of 22 that really have none. Its competing phases and elements may have used any of our builds. Put on one zero, their energies agreed within 0.13 meV per atom in nine of ten, but about one magnetic run in fifty ended in another state."}, "notes": ["The moments are spins alone, and a site's is that within a sphere whose radius is about 0.4 of its atom's shortest bond.", "A label such as S1 counts that element's sites, in the structure's order."], "caution": "Some of these results are doubtful; see the notes after them.", "structure": {"cell": {"a": 6.804, "b": 9.085, "c": 6.239}, "sites": [["Y", "4c", 0.1023, 0.25, 0.4586], ["V", "4a", 0, 0, 0], ["S", "4c", 0.4697, 0.25, 0.6301], ["S", "8d", 0.1868, 0.56, 0.6747]], "relaxed_in": "r²SCAN", "starting_structure": "a calculated one from the Alexandria database"}, "values": {"magnetic_order": "ferromagnetic", "kind_of_order_is_decided_in_this_method": true, "net_moment_μB_per_formula_unit": 2.0, "magnetisation_T": 0.24, "site_moments_μB": {"V": 1.74, "S1": -0.03}, "list_of_orders": [{"order": "parallel spins", "energy_meV_per_magnetic_atom": 0}, {"order": "spins opposed in none of the V–V pairs at 4.54 Å, 1/4 at 4.62 Å and half at 6.80 Å", "energy_meV_per_magnetic_atom": 9.9}, {"order": "spins opposed in half of the V–V pairs at 4.54 Å, none at 4.62 Å and none at 6.80 Å", "energy_meV_per_magnetic_atom": 12.3}, {"order": "spins opposed in none of the V–V pairs at 4.54 Å, half at 4.62 Å and none at 6.80 Å", "energy_meV_per_magnetic_atom": 16.5}, {"order": "spins opposed in none of the V–V pairs at 4.54 Å, all at 4.62 Å and none at 6.80 Å", "energy_meV_per_magnetic_atom": 32}]}, "ground_state": {"method": "r²SCAN", "program": "dft", "energy_above_hull_meV_per_atom": 31}, "notes_on_the_results": {"notes": ["By their coarse meshes of k-points, the list's energies can be several meV off.", "The pairs that S bridges at over 140° are V–S–V at 4.62 Å (140°).", "This is the lowest state found from 18 collinear starts. The list's distances and energies, per V, are from rougher runs with fewer k-points, on the structure relaxed from parallel spins. With the two compared states relaxed and with the full k-points, the best other state of short period (spins opposed in none of the pairs at 4.54 Å, half at 4.62 Å and all at 6.80 Å) lies 18.5 meV per V higher. An order that turns over less often, as with two layers up and two down, or unevenly, as with one spin in four, lies closer to parallel spins, at +9.0 meV per V with the full k-points, but isn't counted as the best other state. At least one more order whose period is longer than the shortest in its direction lies closer too, and isn't counted either. The list leaves out further states, from +18.1 up.", "Calculated moments can open a gap as narrow as this crystal's in one that is really a metal, as r²SCAN's do in TaSe₂, though a real gap may also be wider."]}}